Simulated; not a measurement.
{"formula": "SrCuAl", "space_group": "C2/m", "property": "orbital make-up of the electronic states", "method": {"name": "r²SCAN, with Löwdin's projections of the states", "program": "our DFT code", "known_error": "In our tests on 61 crystals, our DFT code and VASP agreed within 0.05 eV on a centre and 1 point on a share nine times in ten, but another choice of orbitals often changes a share by 10 to 60% of itself, and typically moves a centre by 0.1 eV, or by 0.3 for an early metal's d and 0.7 for a metal's p."}, "notes": ["Our DFT code projects the states on free atoms' orbitals, made orthogonal by Löwdin's method, and our own script averages over energy, so counts and shares are approximate.", "A shell's centre is the mean energy of the middle 80% of its filled states, over all its element's atoms, and its marks are the means around their 10% and 90% points. Its count includes its share of the bonds, so a formally empty shell has one too.", "Energies are from the Fermi level, and states are counted down to −12 eV, or −17 for Al 3p. A shell may have gaps between its marks, so its centre is a mean and needn't be a level. Weight in a distant band can pull a mark far out, and the centre too.", "Densities of states are of both spins, and are converged to about 5%, except beside narrow peaks and in dips. Those at the Fermi level are averaged over about 0.1 eV, so beside a steep edge they take in its tail.", "The rest of the states lies in shells that aren't named, such as most elements' outer s, or in no orbital, as between the atoms. Most metals' empty p shells aren't projected on, so their neighbours' counts and shares take in part of that weight.", "The empty d shell of Sr is projected on for the shares, and not for the counts.", "The d shell of Sr is wide enough to take in part of the neighbours' states, so its weight at the Fermi level can be too high."], "structure": {"cell": {"a": 12.241, "b": 4.325, "c": 5.682, "beta": 103.67}, "sites": [["Sr", "4i", 0.1105, 0, 0.3197], ["Cu", "4i", 0.206, 0, 0.886], ["Al", "4i", 0.3895, 0, 0.1748]], "relaxed_in": "r²SCAN", "starting_structure": "a calculated one from the Alexandria database"}, "values": {"filled_shells": {"Cu 3d": {"electrons_per_atom": 9.8, "centre_eV": -3.37, "lower_mark_eV": -4.1, "upper_mark_eV": -2.8}, "Al 3p": {"electrons_per_atom": 2.9, "centre_eV": -1.81, "lower_mark_eV": -4.4, "upper_mark_eV": -0.4}}, "states_at_the_fermi_level_per_eV_per_atom": 0.5, "mean_states_per_eV_per_atom_in_ranges_from_the_fermi_level": {"−1.5 to 0 eV": 0.49, "−0.3 to 0 eV": 0.45, "0 to 0.3 eV": 0.46, "0 to 1.5 eV": 0.49}, "shares_at_the_fermi_level_percent": {"Al 3p": 41, "Sr 4d": 35, "Cu 3d": 6, "the rest": 17}, "states_at_the_fermi_level_per_eV_per_atom_of_its_element": {"Sr 4d": 0.53, "Cu 3d": 0.093, "Al 3p": 0.62}}, "ground_state": {"method": "r²SCAN", "program": "our DFT code", "energy_above_hull_meV_per_atom": 47, "magnetic_order": "none"}, "notes_on_the_results": {"notes": ["Within 1.5 eV of the Fermi level the density of states, per eV and atom and averaged over about 0.1 eV, is highest (0.68) at −0.65 eV. Within 1.5 eV of the Fermi level it is lowest (0.31) at the lower end of that range."]}, "run_times": {"this_property": ["Our DFT code, r²SCAN single point with density of states, 2 runs (6 atoms, 567 k-points, 3,072-point k-mesh for the density of states): 23 to 45 s each on 16 vCPUs.", "Of these, the runs added for the analysis of the shells (methods run: r²SCAN) used 6.1 vCPU-minutes.", "Of these, the runs added for the analysis of the Fermi level (methods run: r²SCAN) used 12 vCPU-minutes.", "A calculation may also rest on runs that weren't added for it."]}}